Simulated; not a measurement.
{"formula": "KZn4(BO3)3", "space_group": "P2/c", "property": "the gap in a hybrid that is tuned to an exact condition in this crystal", "method": {"name": "an optimally tuned hybrid, starting from the crystal as relaxed in r²SCAN", "program": "Our DFT code; Quantum ESPRESSO 7.5 and the patched development version 8.0dev_s227 for the tuning; Wannier90 4.0.3", "run_in": "an optimally tuned hybrid with spin–orbit coupling", "in_general": "It is a PBE-based variant of Wing et al.'s hybrid (arXiv:2012.03278). Exact exchange has a share 1/ε∞ at long range. At short range it is tuned until removing an electron from a valence Wannier function costs its level's depth. Elements beyond Ni bring spin–orbit coupling. On 16 simple solids' measured cells, ours missed measured gaps by 0.13 eV on average, 0.4 at worst, allowing for omitted zero-point motion. Quantum ESPRESSO gives the energies, Wannier90 the function, pydefect the images' term and our DFT code the bands. Our own scripts find the share and the function's level and spread, and take spin–orbit coupling and off-mesh edges from a simpler hybrid.", "caveats": ["With r²SCAN's permittivity in place of a hybrid's, this version's gaps lay 0.1 eV under the published method's on average in 16 solids, and 0.3 eV under at most."]}, "notes": ["The crystal as relaxed in r²SCAN was calculated, with no atom moved, in a hybrid based on PBE whose share of exact exchange changes smoothly with the distance between electrons, from one value to another, and is half-way at 1.3 Å. That distance, set by a range parameter of 0.2 per bohr, is held fixed. Quantum ESPRESSO and Wannier90 tuned the share, and our DFT code gave the bands.", "This is the gap of a rigid lattice. Zero-point motion narrows MgO's by 0.5 eV and LiF's by 1.2 (Miglio et al., arXiv:2011.12765; Engel et al., arXiv:2205.04265)."], "structure": {"cell": {"a": 6.891, "b": 4.99, "c": 12.508, "beta": 92.81}, "sites": [["K", "2e", 0, 0.2012, 0.25], ["Zn", "4g", 0.208, 0.337, 0.5601], ["Zn", "4g", 0.4881, 0.1515, 0.1231], ["B", "2f", 0.5, 0.6557, 0.25], ["B", "4g", 0.1868, 0.1507, 0.9502], ["O", "2f", 0.5, 0.3793, 0.25], ["O", "4g", 0.039, 0.2497, 0.8882], ["O", "4g", 0.2576, 0.1091, 0.4337], ["O", "4g", 0.2742, 0.2943, 0.0347], ["O", "4g", 0.4072, 0.2066, 0.6674]], "relaxed_in": "r²SCAN", "starting_structure": "a measured one from the Crystallography Open Database"}, "values": {"band_gap_by_the_optimally_tuned_hybrid_in_eV": 6.6, "excess_of_the_least_direct_gap_over_the_band_gap_by_the_optimally_tuned_hybrid_in_eV": 0.03, "tuned_share_of_exact_exchange_at_short_range_in_%": 35.1, "spread_of_the_Wannier_function_that_it's_tuned_on_in_Å²": 0.94}, "notes_on_the_results": {"notes": ["At long range the share is 36.2%, the inverse of the electronic permittivity, which by perturbation theory in r²SCAN is 2.76, the mean of the principal values 2.58, 2.85 and 2.86.", "The share at short range was tuned on a Wannier function of the topmost isolated valence bands (47 per formula unit). Of the functions nearest to O, which make up 91% of the levels near the valence top, it had the highest mean level in a first trial. Its centre is at O, and its spread is 0.94 Å².", "In exact theory, taking an electron out of the highest filled level costs just that level's depth. A solid's bands are too spread out to show whether a hybrid obeys this, so it is asked of the function. In a cell of 68 atoms, with 0.73 eV added for the hole's periodic images, taking the electron out cost 0.05 eV more than the depth at a share of 34%, and 0.12 eV less than the depth at a share of 38%. A straight line through those gives the tuned share, 35.1%. An error of a tenth in the images' term would move that by 1.7 points.", "Band gap in the tuned hybrid, with spin–orbit coupling: 6.60 eV, indirect, from the zone-boundary point k = (0.5, 0.5, 0) to Γ. The least direct gap is 6.64 eV, at Γ. Without the coupling the band gap is the same. The change that the coupling makes was found on a coarser k-mesh. Here k is in the reciprocal axes of the conventional cell."]}, "run_times": {"this_calculation": ["Our DFT code, r²SCAN DFPT permittivity and Born charges with their ground state (34 atoms, 24 k-points, further k-points of its own for the field's response): 19 s on 16 vCPUs (AMD EPYC).", "pydefect, image-charge correction: 1 s on 4 vCPUs (AMD EPYC).", "Our DFT code, PBE-based global hybrid single point with band energies, 2 runs (34 atoms): 76 s (8 k-points, bands at 4 k-points) and 3.2 min (18 k-points, bands at 6 k-points) on 16 vCPUs (AMD EPYC).", "Our DFT code, range-separated hybrid single point, 2 runs (34 atoms): 51 s (8 k-points) and 1.7 min (18 k-points) on 16 vCPUs (AMD EPYC).", "Our DFT code, r²SCAN+SOC single point with band energies (34 atoms, 18 k-points, with a search for the band edges over many further k-points): 19 s on 16 vCPUs (AMD EPYC).", "Our DFT code, PBE-based global hybrid+SOC single point with band energies (34 atoms, 8 k-points, bands at 1 k-point): 5.4 min on 32 vCPUs (AMD EPYC)."]}}